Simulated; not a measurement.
{"compound": "Ru(C11H16)(acac)2", "formula": "C21H30O4Ru", "g_per_mol": 447.5, "ligands_with_charges_guessed_from_their_bond_lengths": {"C11H16": "CC1=CCC2CC1CC=C2C, bound by 4 C", "acac": "CC(=O)C=C(C)[O-], bound by 2 O"}, "crystal": "The start is a measured structure (at 200 K, Hiroi et al., 2013, doi:10.1021/ol400963d; COD 1512072). As it's used here, it's in C2/c and is made of molecules, with 4 C21H30O4Ru in a primitive cell.", "method": "Plane-wave PAW DFT in VASP 6.6.1, at 520 eV, without spin–orbit coupling. rev-vdW-DF2 relaxed the crystal, with its cell and in its starting symmetry unless a mode at Γ proved clearly unstable, and the free molecule. r²SCAN-D4, r²SCAN+rVV10 and, in all but the dearest crystals, PBE0-D4 are single points on those structures. The compound is taken to stay this crystal and to evaporate whole: melting, other crystal forms, the loss of a ligand and decomposition weren't calculated, so a value doesn't show that it can be sublimed. Each molecule is in a cube that keeps it over 9 Å from its images, with a dipole correction. The crystal's k-mesh is 2×1×1 for its energies, in a primitive cell of 10.1×14.9×15.4 Å, and repeats over at least 10.5 Å for its relaxation. PBE0's exact exchange is cut off at 7 Å in both phases. No larger or smaller molecule was tried in the vapour. Its vibrations weren't calculated, so it has no vapour pressure, and the crystal's stability is untested.", "known_errors": ["In a check against measurements, rev-vdW-DF2 met our marks for enthalpies and temperatures, but missed our mark for changes between like compounds. They're mostly halides, carbonyls, cyclopentadienyls and β-diketonates, with no amide or alkoxide. Some vibrations, single points and gases' shapes were redone after its first scores.", "On 69 measured crystals the enthalpy's mean error was 13% in rev-vdW-DF2, 13% in r²SCAN-D4, 19% in r²SCAN+rVV10 and 11% in PBE0-D4, with biases of +8%, +3%, +17% and +3%. Part of that is the measurements', as two of one compound differ by 13% on average, in the 39 that have several. In rev-vdW-DF2 the change between 92 like pairs was off by 14 kJ/mol (81% of its mean size), with the right sign in 40 of the 53 changes of 10 kJ/mol or more.", "On 29, the kelvins at which a measured pressure is reached were off by 8%, 12%, 8% and 12%, in that order of methods, and the pressures by a mean 1.0, 1.6, 1.0 and 1.7 powers of ten. For the 16 metal-organics, hypothetical packings included, log10 of the calculated pressure over the measured one averaged +1.2, +1.9, +0.1 and +2.4, and 9 M(acac)3's entropies of sublimation were 12 to 20% too high, which r²SCAN+rVV10's high enthalpies offset.", "Hypothetical packings were off by 24% in 25 enthalpies and 15% in 6 temperatures, in rev-vdW-DF2. The worst temperature, ZrBr4's, was off by -44%.", "A second DFT program, our DFT code, repeated 44 early crystals' static energies on the same structures. It differed by a mean 1.5% in r²SCAN+rVV10, but was always lower in rev-vdW-DF2: by 4 to 7% for compounds with carbon, and by up to 18% for halides.", "In small crystals, 680 eV (six tested) or finer grids (five) moved the static energies by 0.6% at most. Another 3 Å on the least vacuum and the mesh's least repeat (eleven) moved them by up to 0.3%, or 2% in SbI3. A larger cell for the vibrations moved six crystals' entropies by up to 1.6%, and their lowest optical modes by up to 7%, but in 39 whose first cell had forces of over 0.04 eV/Å it moved the entropy by up to 6%, and in 17 of those a low mode by 10 to 58%. ", "For a random 30 early molecules of over 35 atoms, a longer search of the gas's shapes, from another seed, gained at most 0.6 kJ/mol (0.3% of the static energy). "], "spin": {"net_unpaired_electrons": "0", "about": "No other spin of the crystal's own molecule was calculated."}, "sublimation": [{"change": "Ru(C11H16)(acac)2, crystal → Ru(C11H16)(acac)2, gas", "static_energy_kJ_per_mol": {"rev-vdW-DF2": 128.5, "r²SCAN-D4": 115.1, "r²SCAN+rVV10": 135.2, "PBE0-D4": 109.4, "range": "25.8 kJ/mol, 21% of their mean size"}, "enthalpy_at_298_K_kJ_per_mol_guessed_as_2RT_less": {"rev-vdW-DF2": 123.5, "r²SCAN-D4": 110.1, "r²SCAN+rVV10": 130.2, "PBE0-D4": 104.4, "range": "25.8 kJ/mol, 22% of their mean size"}}], "parts_of_the_first_static_energy_kJ_per_mol": {"parting_the_rigid_molecules_in_rev-vdW-DF2": 134.1, "their_relaxing_in_the_gas_in_rev-vdW-DF2": -5.6, "the_D4_term_of_r²SCAN-D4": 84.2, "the_D4_term_of_PBE0-D4": 132.6}, "in_rev-vdW-DF2": {"mean_bonds_Å": {"measured": {"Ru–O": 2.074, "Ru–C": 2.207}, "relaxed_crystal": {"Ru–O": 2.073, "Ru–C": 2.21}, "gas": {"Ru–O": 2.07, "Ru–C": 2.209}}, "crystal": {"density_g_per_cm3": 1.521, "short_contacts_between_molecules_Å": {"C···H": 2.7, "H···H": 2.14, "C···C": 3.46}, "space_group": "C2/c", "hall_symbol": "-C 2yc", "cell_Å_and_degrees": [29.107, 10.133, 14.869, 90.0, 116.937, 90.0], "fractional_sites": "Ru 0.1259 0.7811 0.1395; O 0.0580 0.6939 0.0354; O 0.1018 0.9561 0.0593; O 0.1514 0.7603 0.0316; O 0.1398 0.5814 0.1748; C 0.0282 0.8692 0.9149; C 0.1693 0.5292 0.0513; C 0.0273 0.7397 0.9481; C 0.0634 0.9677 0.9712; C 0.1668 0.6535 0.0077; C 0.1547 0.4998 0.1270; C 0.4885 0.1419 0.8781; C 0.0571 0.1060 0.9295; C 0.1815 0.6673 0.9232; C 0.1572 0.3580 0.1597; C 0.0817 0.6504 0.2765; C 0.2080 0.0006 0.1753; C 0.1820 0.9271 0.3996; C 0.1114 0.0178 0.2465; C 0.2068 0.7181 0.3495; C 0.1656 0.7829 0.3720; C 0.1701 0.9995 0.3012; C 0.0882 0.8813 0.2189; C 0.2047 0.7872 0.2578; C 0.1129 0.7701 0.2778; C 0.1882 0.9193 0.2350; H 0.4988 0.3959 0.8397; H 0.1826 0.4470 0.0219; H 0.4703 0.0868 0.9174; H 0.0090 0.5684 0.8546; H 0.4588 0.1892 0.8099; H 0.0360 0.1079 0.8467; H 0.0951 0.1517 0.9541; H 0.0355 0.1658 0.9600; H 0.2069 0.7533 0.9369; H 0.1464 0.6860 0.8522; H 0.2005 0.5783 0.9138; H 0.1203 0.3293 0.1581; H 0.1875 0.3467 0.2380; H 0.1658 0.2907 0.1114; H 0.0464 0.6426 0.2044; H 0.0707 0.6575 0.3384; H 0.1038 0.5585 0.2875; H 0.2436 0.0511 0.2287; H 0.1801 0.0763 0.1296; H 0.2169 0.9390 0.1242; H 0.1614 0.9754 0.4374; H 0.2235 0.9306 0.4524; H 0.0993 0.0790 0.1784; H 0.0983 0.0681 0.2971; H 0.2455 0.7286 0.4147; H 0.1995 0.6118 0.3348; H 0.1630 0.7317 0.4353; H 0.1897 0.0963 0.3166; H 0.0465 0.8750 0.1703; H 0.2298 0.7487 0.2266"}, "gas": {"Ru(C11H16)(acac)2": {"search": "The learned potential OrbMol-v2 relaxed 16 shaken starts, with any groups turned, and no other isomer tried. DFT relaxed the shape that it has in the crystal's start, and the potential's lowest. They ended within 0.3 kJ/mol.", "ligand_atoms_at_bonding_distance": "Ru has 4 C and 4 O", "dipole_D": 1.63, "structure_Å": "Ru 0.062 -0.004 0.083; O 0.004 -0.882 -1.788; O -1.415 -1.317 0.713; O -1.671 0.993 -0.441; O 1.148 1.335 -1.071; C -1.865 -2.324 -1.428; C -0.727 2.497 -2.038; C -0.846 -1.746 -2.204; C -2.095 -2.080 -0.067; C -1.787 1.922 -1.317; C 0.630 2.178 -1.892; C -0.692 -2.132 -3.654; C -3.248 -2.768 0.624; C -3.201 2.392 -1.551; C 1.652 2.875 -2.758; C 3.060 -0.662 -0.638; C -1.448 0.554 2.794; C 2.303 -0.154 3.079; C 0.808 -1.927 2.262; C 2.029 1.737 1.532; C 2.682 0.358 1.687; C 0.837 -0.593 3.019; C 1.277 -1.640 0.855; C 0.535 1.519 1.568; C 2.168 -0.582 0.577; C -0.035 0.439 2.276; H -2.534 -3.026 -1.925; H -0.980 3.261 -2.773; H 0.299 -2.586 -3.810; H -0.733 -1.225 -4.278; H -1.466 -2.837 -3.982; H -3.791 -3.445 -0.047; H -3.942 -2.007 1.012; H -2.874 -3.337 1.490; H -3.610 2.808 -0.617; H -3.830 1.531 -1.824; H -3.262 3.153 -2.339; H 2.185 2.124 -3.363; H 2.402 3.369 -2.120; H 1.196 3.618 -3.423; H 2.581 -1.220 -1.455; H 3.998 -1.178 -0.360; H 3.324 0.337 -1.014; H -1.423 1.006 3.803; H -1.931 -0.430 2.877; H -2.068 1.185 2.142; H 2.931 -1.009 3.383; H 2.457 0.649 3.821; H -0.201 -2.361 2.251; H 1.476 -2.661 2.756; H 2.348 2.405 2.358; H 2.326 2.219 0.590; H 3.779 0.445 1.589; H 0.428 -0.726 4.036; H 1.232 -2.468 0.135; H -0.103 2.392 1.376"}}}, "run_times": ["r²SCAN single point on a molecule, to choose its spin, in VASP (56 atoms): 111 s on 16 vCPUs (Intel Xeon).", "rev-vdW-DF2 relaxation of a crystal and its cell in VASP (224 atoms): 3,192 s on 32 vCPUs (Intel Xeon).", "single points on a crystal, up to r²SCAN+rVV10, in VASP (224 atoms): 767 s on 32 vCPUs (AMD EPYC).", "single points on a crystal, up to PBE0, in VASP (224 atoms): 1,973 s on 32 vCPUs (AMD EPYC).", "rev-vdW-DF2 single point on a molecule in its crystal's shape, in VASP (56 atoms): 189 s on 16 vCPUs (AMD EPYC).", "a search of a molecule's shapes, with the learned potential OrbMol-v2 (56 atoms): 105 s on 8 vCPUs (Intel Xeon).", "rev-vdW-DF2 relaxation of a molecule in VASP, 2 runs (56 atoms): 1,340 to 1,538 s each on 16 vCPUs (AMD EPYC).", "single points on a molecule, up to r²SCAN+rVV10, in VASP (56 atoms): 582 s on 16 vCPUs (AMD EPYC).", "single points on a molecule, up to PBE0, in VASP (56 atoms): 582 s on 16 vCPUs (Intel Xeon)."]}